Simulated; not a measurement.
{"formula": "BaGe2F6", "space_group": "C2/c", "property": "surface energy and band edges", "of": {"face": "(1 1 0)", "termination": "F, with Ba at 0.24 Å beneath it as cut"}, "method": {"name": "r²SCAN on a slab, with HSE06 for the band edges that are marked so", "program": "dft", "known_error": "In our tests on ten faces, ionisation energies were on average 0.4 eV off in HSE06 and 0.8 in r²SCAN, and up to 1.1 and 1.7 too low (MgO), and seven faces' affinities 0.3 and 0.4 eV off on average, and up to 0.9 and 1.2; the surface energy is untested."}, "notes": ["The cut breaks 11.5 Ba–F (2.70 to 2.89 Å) bonds per nm², for the two new faces together.", "The slab is bare and stoichiometric. A learned potential (PET-OMat) chose its cut and starting positions, from which r²SCAN relaxed it, with its middle held. A reconstruction may have been missed.", "The remaining notes are on the crystal's structure and ground state.", "The gap of a halide in r²SCAN is typically 25 to 35% too narrow, by our tests."], "values": {"surface_energy_J_per_m2": 0.28, "ionisation_energy_eV": 6.07, "electron_affinity_eV": 1.08, "ionisation_energy_hse06_eV": 6.53, "electron_affinity_hse06_eV": 0.79, "gap_at_face_eV": 5.0, "tensile_surface_stress_averaged_over_directions_N_per_m": 0.1, "outer_atoms_move_out_from_slab_middle_A": {"F": 0.03}}, "structure": {"cell": {"a": 11.579, "b": 8.097, "c": 8.505, "beta": 126.75}, "sites": [["Ba", "4e", 0, 0.1492, 0.25], ["Ge", "8f", 0.1665, 0.3982, 0.7481], ["F", "8f", 0.1075, 0.3884, 0.1582], ["F", "8f", 0.141, 0.031, 0.0837], ["F", "8f", 0.1976, 0.3661, 0.5592]], "relaxed_in": "r²SCAN", "starting_structure": "a calculated one from the Alexandria database", "slab": {"atoms": 54, "thickness_A": 18.3, "surface_cell": {"a": 7.06, "b": 7.96, "gamma": 68.7}}}, "ground_state": {"method": "r²SCAN", "program": "dft", "energy_above_hull_meV_per_atom": 60, "magnetic_order": "none"}, "notes_on_the_results": {"notes": ["Another cut of this face gives 0.25 J/m²."]}, "run_times": {"this_property": ["The learned potential PET-OMat, first guess at the structure, which DFT may not use (18 atoms): 8 s on 4 vCPUs (AMD EPYC).", "The learned potential PET-OMat, screening and relaxations of candidate slabs, 4 runs: from 1.7 min (at most 128 atoms, 1 face) to 11 min (at most 128 atoms, 14 faces) on 16 vCPUs (AMD EPYC), summing to 22 min.", "r²SCAN relaxation in a fixed cell, 10 runs (9 k-points, cell with vacuum): from 13 s (36 atoms, 7 steps) to 85 s (36 atoms, 10 steps) on 16 vCPUs, summing to 7.5 min.", "r²SCAN single point, 10 runs (9 k-points, cell with vacuum): from 9 s (36 atoms) to 35 s (54 atoms) on 16 vCPUs, summing to 3.9 min.", "r²SCAN single point, 8 runs: from 16 s (18 atoms, 36 k-points) to 42 s (36 atoms, 4 k-points, cell with vacuum) on 4 vCPUs (Intel Xeon), summing to 3.8 min.", "r²SCAN single point with band energies, 5 runs (54 atoms, 9 k-points, bands at 20 k-points, cell with vacuum): 25 s to 2.1 min each on 16 vCPUs, summing to 6.4 min.", "r²SCAN single point with band energies, 2 runs (18 atoms, bands at 1 k-point): 13 s (16 k-points) and 13 s (3×3×3 k-mesh) on 4 vCPUs (Intel Xeon).", "HSE06 single point with band energies (18 atoms, 16 k-points, bands at 2 k-points): 19 s on 16 vCPUs (Intel Xeon).", "HSE06 single point, 5 runs (36 atoms, 4 k-points, cell with vacuum): 23 to 61 s each on 16 vCPUs, summing to 3.8 min.", "Together these used 12 vCPU-hours.", "These runs were for 5 cuts of its faces together."]}}